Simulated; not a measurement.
{"formula": "B", "space_group": "Pnnm", "property": "self-trapping of a carrier as a small polaron", "of": {"carrier": "electron"}, "method": {"name": "r²SCAN supercell at one k-point, searched from several distortions in PBEsol, with the carrier's self-interaction avoided by taking its energy from an orbital of the distorted, neutral cell and its forces from a run with a twentieth of it", "program": "VASP 6.6.1, with our DFT code for the permittivities", "known_error": "In 34 cases in oxides and halides, of which only three were free holes, it agreed with measurement on whether a carrier traps itself."}, "notes": ["Only a few of the crystal's bonds and sites were distorted, so a trap elsewhere isn't ruled out.", "The remaining notes are on the crystal's structure and ground state.", "A real form can lie above another if it is made at high pressure or temperature. DFT can also misrank two forms, as r²SCAN puts rutile above anatase, and hcp Co above bcc.", "The gap in r²SCAN is typically 20 to 30% too narrow, by our tests."], "caution": "The crystal's structure or ground state is in some doubt; see the notes after the results.", "values": {"trapping_energy_eV": 0.0}, "structure": {"cell": {"a": 5.032, "b": 5.6, "c": 6.935}, "sites": [["B", "4g", 0.1479, 0.2292, 0], ["B", "4g", 0.3302, 0.9807, 0], ["B", "4g", 0.3357, 0.4924, 0], ["B", "8h", 0.1531, 0.4072, 0.2081], ["B", "8h", 0.1606, 0.7192, 0.1253]], "relaxed_in": "r²SCAN", "starting_structure": "a calculated one from the Materials Project"}, "ground_state": {"method": "r²SCAN", "program": "our DFT code", "energy_above_hull_meV_per_atom": 29, "magnetic_order": "none"}, "notes_on_the_results": {"notes": ["The supercell has 112 atoms, and its images lie 10.1 Å apart. In that cell, at one mean-value k-point, away from Γ, VASP relaxed two starting distortions with PBEsol, in which none bound the electron, and then the likeliest of them with r²SCAN. In r²SCAN, at that k-point, the undistorted cell's lowest empty orbital is 100% on B, counting only what lies within spheres about the atoms, which would miss much of it if it is s-like.", "No self-trapped electron was found. From the likeliest starting structure it spread too far to count as localised in both functionals, even when the forces that it exerts on the atoms were artificially increased. So the trapping energy is given as 0. A large polaron, wider than the cell, isn't ruled out.", "The remaining notes are on the crystal's structure and ground state.", "Another structure of this formula, a measured one (COD 9017847) in space group R-3m, lies 29 meV per atom below the crystal."]}, "run_times": {"this_property": ["Our DFT code, r²SCAN single point (28 atoms, 48 k-points): 5 s on 4 vCPUs (AMD EPYC).", "Our DFT code, r²SCAN DFPT Γ-point phonons, permittivity and Born charges with their ground state (28 atoms, 72 k-points, further k-points of its own for the field's response): 5 s on one H100 GPU."]}}